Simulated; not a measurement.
{"formula": "Mn2FeGe3", "space_group": "Cmmm", "property": "surface energy and work function", "of": {"face": "(1 1 0)", "terminations": ["MnGe, with Ge at 1.46 Å beneath it as cut", "Ge, with MnFe at 0.72 Å beneath it as cut"]}, "method": {"name": "r²SCAN on a slab", "program": "dft", "known_error": "In our r²SCAN tests on four faces of Fe and Ni, work functions were 0.25 to 1.0 eV too low, and Fe's mean surface energy matched measurement; other magnets' are untested."}, "notes": ["The slab was started in the crystal's magnetic order, and no other was tried at the face.", "The surface stress is rough: in our test on one face of a metal, it went from 0.8 to 1.9 N/m with the mesh and the thickness.", "The moments are sizes, for each element's outermost atoms, however deep those lie. Each is within a sphere whose radius is about 0.4 of its atom's shortest bond, so a change in that bond at the face changes the value by that alone.", "The cut breaks 14.7 Mn–Ge (2.50 to 2.51 Å), 4.9 Fe–Ge (2.53 Å), 4.9 Mn–Fe (2.50 Å) and 4.9 Mn–Mn (2.53 Å) bonds per nm², for the two new faces together.", "The slab's two sides differ, so its energy and stress are their means, and any pair of numbers is in the order of the terminations.", "The slab is bare and stoichiometric. A learned potential (PET-OMat) chose its cut and starting positions, from which r²SCAN relaxed it, with its middle held. A reconstruction may have been missed, and no other thickness was tried.", "The remaining notes are on the crystal's structure and ground state.", "r²SCAN puts the magnetic metals Cr, Fe and Co too low in energy beside many of their compounds, so one that has been made can seem unstable, most of all where that element is among its competing phases.", "r²SCAN can give a metal moments that are too large, or that the real one lacks, and can choose the wrong order."], "values": {"mean_surface_energy_J_per_m2": 1.32, "work_function_eV": [4.26, 4.36], "mean_tensile_surface_stress_averaged_over_directions_N_per_m": 0.1, "outer_atoms_move_out_from_slab_middle_A": [{"Mn": 0.14, "Ge": -0.03}, {"Ge": -0.07}], "moment_within_spheres_of_topmost_atoms_μB": [{"Mn": 3.62, "Fe": 2.01}, {"Mn": 3.27, "Fe": 2.25}], "their_moment_within_spheres_in_the_crystal_μB": [{"Mn": 2.44, "Fe": 1.88}, {"Mn": 2.44, "Fe": 1.88}]}, "structure": {"cell": {"a": 5.057, "b": 8.614, "c": 4.094}, "sites": [["Mn", "4e", 0.25, 0.25, 0], ["Fe", "2a", 0, 0, 0], ["Ge", "2b", 0.5, 0, 0], ["Ge", "4j", 0, 0.1654, 0.5]], "relaxed_in": "r²SCAN", "starting_structure": "a calculated one from the Open Quantum Materials Database", "slab": {"atoms": 18, "thickness_A": 13.1, "surface_cell": {"a": 4.09, "b": 4.99, "gamma": 90.0}}}, "ground_state": {"method": "r²SCAN", "program": "dft", "energy_above_hull_meV_per_atom": 54, "magnetic_order": "ferromagnetic"}, "notes_on_the_results": {"notes": ["Another cut of this face gives 1.35 J/m²."]}, "run_times": {"this_property": ["The learned potential PET-OMat, first guess at the structure, which DFT may not use (6 atoms): 10 s on 4 vCPUs (AMD EPYC).", "The learned potential PET-OMat, screening and relaxations of candidate slabs, 3 runs (at most 96 atoms): from 36 s (1 face) to 2.6 min (12 faces) on 16 vCPUs (AMD EPYC), summing to 3.8 min.", "r²SCAN relaxation in a fixed cell (18 atoms, 64 k-points, spin-polarised, cell with vacuum, 5 steps): 1.9 min on 4 vCPUs (Intel Xeon 6975P-C).", "r²SCAN relaxation in a fixed cell, 3 runs (spin-polarised, cell with vacuum, 5 steps): from 46 s (18 atoms, 72 k-points) to 2.0 min (36 atoms, 40 k-points) on 16 vCPUs, summing to 4.4 min.", "r²SCAN single point, 5 runs (spin-polarised): from 82 s (6 atoms, 1,936 k-points) to 9.4 min (18 atoms, 154 k-points, cell with vacuum) on 4 vCPUs, summing to 21 min.", "r²SCAN single point, 2 runs (36 atoms, 77 k-points, spin-polarised, cell with vacuum): 1.7 to 1.9 min each on 16 vCPUs (AMD EPYC).", "r²SCAN single point, 2 runs (12 atoms, spin-polarised): 4 s (1,232 k-points) and 5 s (1,155 k-points) on one H100 GPU.", "r²SCAN relaxation in a fixed cell, 2 runs (spin-polarised, cell with vacuum, 5 steps): 61 s (18 atoms, 72 k-points) and 2.1 min (36 atoms, 40 k-points) on 16 vCPUs (Intel Xeon).", "r²SCAN single point, 3 runs (spin-polarised): from 38 s (18 atoms, 154 k-points, cell with vacuum) to 2.1 min (36 atoms, 77 k-points, cell with vacuum) on 16 vCPUs, summing to 3.5 min.", "Together these used 6.5 vCPU-hours and 9 s of an H100.", "These runs were for 6 cuts of its faces together."]}}